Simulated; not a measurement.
{"formula": "GeTeSe", "space_group": "P1", "property": "Raman spectrum", "method": {"name": "harmonic modes at Γ, from force constants by displacements in r²SCAN+rVV10, and Born charges and Raman tensors by perturbation theory in r²SCAN, with Placzek's formula for a powder's areas at 532 nm and 300 K, off resonance", "program": "The DFT code, with our own scripts for the modes, their symmetries and their areas", "known_error": "In our tests on 40 insulators, half of 110 measured Raman lines were met within 1.4%, and nine in ten within 7%."}, "notes": ["Strongest means of largest area. Widths aren't calculated, and a narrow line may stand taller.", "Only a few kinds of bond are examined in naming a mode's motion, so it may also stretch others.", "Polar modes are given at their transverse frequencies, with only the Raman area that is scattered within about 15 cm⁻¹ of those. Their longitudinal and oblique waves scatter at other frequencies, and are left out of the lines, the total and the shares.", "Stability away from Γ wasn't calculated.", "The values leave out spin–orbit coupling.", "The remaining notes are on the crystal's structure and ground state.", "The ground state's two gaps alone don't show whether spin–orbit coupling has inverted the bands."], "caution": "Some of these results are doubtful; see the notes after them.", "structure": {"cell": {"a": 3.859, "b": 6.475, "c": 7.579, "alpha": 78.45, "beta": 77.23, "gamma": 89.78}, "sites": [["Ge", "1a", 0, 0, 0], ["Ge", "1a", 0.1815, 0.5385, 0.7189], ["Te", "1a", 0.0991, 0.9441, 0.6614], ["Te", "1a", 0.4134, 0.8053, 0.1977], ["Se", "1a", 0.0352, 0.3591, 0.0304], ["Se", "1a", 0.7622, 0.4308, 0.5564]], "relaxed_in": "r²SCAN+rVV10", "starting_structure": "a calculated one from the Alexandria database"}, "values": {"lines_allowed_by_symmetry": 15, "strongest_line_cm-1": null, "strongest_line_percent_of_area": null, "strongest_line_efficiency_1e-9_per_cm_per_sr": null, "total_efficiency_1e-9_per_cm_per_sr": null, "lines": [{"frequency_cm-1": 38, "symmetry": "A", "area_percent_of_strongest": null, "kinetic_energy_and_motion": "Se 62%, Te 26%"}, {"frequency_cm-1": 43, "symmetry": "A", "area_percent_of_strongest": null, "kinetic_energy_and_motion": "Te 64%, Se 20%, Ge 17%"}, {"frequency_cm-1": 50, "symmetry": "A", "area_percent_of_strongest": null, "kinetic_energy_and_motion": "Te 56%, Se 26%, Ge 18%"}, {"frequency_cm-1": 57, "symmetry": "A", "area_percent_of_strongest": null, "kinetic_energy_and_motion": "Se 45%, Te 29%, Ge 26%"}, {"frequency_cm-1": 70, "symmetry": "A", "area_percent_of_strongest": null, "kinetic_energy_and_motion": "Se 52%, Te 34%"}, {"frequency_cm-1": 93, "symmetry": "A", "area_percent_of_strongest": null, "kinetic_energy_and_motion": "Se 37%, Te 34%, Ge 29%"}, {"frequency_cm-1": 106, "symmetry": "A", "area_percent_of_strongest": null, "kinetic_energy_and_motion": "Te 62%, Se 25%"}, {"frequency_cm-1": 147, "symmetry": "A", "area_percent_of_strongest": null, "kinetic_energy_and_motion": "Te 59%, Se 34%"}, {"frequency_cm-1": 169, "symmetry": "A", "area_percent_of_strongest": null, "kinetic_energy_and_motion": "Se 65%, Te 21%"}, {"frequency_cm-1": 196, "symmetry": "A", "area_percent_of_strongest": null, "kinetic_energy_and_motion": "Ge 52%, Se 43%; stretches Ge–Se"}, {"frequency_cm-1": 206, "symmetry": "A", "area_percent_of_strongest": null, "kinetic_energy_and_motion": "Ge 63%, Te 33%"}, {"frequency_cm-1": 242, "symmetry": "A", "area_percent_of_strongest": null, "kinetic_energy_and_motion": "Ge 63%, Se 26%"}, {"frequency_cm-1": 247, "symmetry": "A", "area_percent_of_strongest": null, "kinetic_energy_and_motion": "Ge 60%, Se 29%; stretches Ge–Se"}, {"frequency_cm-1": 263, "symmetry": "A", "area_percent_of_strongest": null, "kinetic_energy_and_motion": "Ge 71%, Te 16%"}, {"frequency_cm-1": 288, "symmetry": "A", "area_percent_of_strongest": null, "kinetic_energy_and_motion": "Ge 65%, Se 34%; stretches Ge–Se"}], "optical_modes_by_where_symmetry_allows_them": {"Raman and infrared": "15A"}, "mean_electronic_permittivity": 13.03}, "ground_state": {"method": "r²SCAN+rVV10", "program": "dft", "energy_above_hull_meV_per_atom": 65, "magnetic_order": "none"}, "notes_on_the_results": {"notes": ["In r²SCAN+rVV10 the least direct gap is only 0.38 eV, under our limit of 0.7 eV, below which a response of third order depends strongly on the gap, and may not be converged. So the lines' areas are unsettled, and nothing that rests on them counts as a value.", "Its lines under 50 cm⁻¹ aren't counted among the strongest, in the shares or in the efficiencies. They lie close to the laser's own line, and their areas go nearly as the inverse square of an unsure frequency. As calculated, and in percent of the strongest line above 50 cm⁻¹, those areas are 19 at 38 and 30 at 43 cm⁻¹.", "By the unsettled areas, the line of largest area above 50 cm⁻¹, at 57 cm⁻¹ and of symmetry A, has an efficiency of 298978 × 10⁻⁹ per cm and steradian, and 30% of the area of all the transverse lines above 50 cm⁻¹. Together, they have 1002920 × 10⁻⁹ per cm and steradian.", "The line at 242 cm⁻¹ is 69% as strong as the strongest, so the calculation's error could make them change places.", "For the three strongest lines above 50 cm⁻¹ by the unsettled areas, the sites with at least 15% of the kinetic energy are: Se2 (29%), Te1 (26%), Ge2 (25%) and Se1 (16%) in the A line at 57 cm⁻¹; Ge2 (61%) and Se2 (19%) in the A line at 242 cm⁻¹; Te1 (33%), Se1 (30%) and Te2 (26%) in the A line at 147 cm⁻¹. An element's sites are numbered in the structure's order.", "With a least direct gap of only 0.38 eV in r²SCAN+rVV10, the Raman strengths are rough, and in our test a gap of 1.2 eV gave ZnO the wrong strongest line. They grow fast as a gap narrows, so any error in the gap shows in them, and a laser of 2.33 eV that is near the real gap, or above it, gives other strengths, by resonance.", "The remaining notes are on the crystal's structure and ground state.", "In r²SCAN+rVV10, a gap as narrow as this crystal's is often half the real one, or less."]}, "run_times": {"this_property": ["r²SCAN+rVV10 finite-difference Γ-point phonons with their ground state (6 atoms, 240 k-points): 3.9 min on 16 vCPUs (Intel Xeon).", "r²SCAN DFPT permittivity and Born charges with their ground state (6 atoms, 240 k-points, further k-points of its own for the field's response): 6.9 min on 16 vCPUs (Intel Xeon).", "r²SCAN DFPT Raman tensors and χ⁽²⁾ with their ground state (6 atoms, 72 k-points, 924-point k-mesh for the density and further k-points of its own for the field's response): 47 min on 16 vCPUs (Intel Xeon).", "Together these used 16 vCPU-hours."]}}